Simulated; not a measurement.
{"material": "amorphous Zr₀.₇Nb₀.₃O₂.₁₅ on SiGe₃", "family": "amorphous insulators on silicon, germanium and other cubic channels", "design": {"channel": "SiGe3", "host": "Zr", "guest": "Nb", "share": 0.3, "nitrogen": 0}, "what": "one cell of amorphous Zr₀.₇Nb₀.₃O₂.₁₅", "formula": "Nb10Zr23O71", "method": "Quenched from the melt with the learned potential PET-MAD, which also gave the vibrations, and relaxed with its cell in r²SCAN (our DFT code). The gap with vibrations is from one snapshot, so its difference from the gap at rest is noisy. A gap is at Γ. It passes over one filled level for every 20 anions, and up to as many empty ones that are spread over fewer than ten atoms. The optical permittivity is from r²SCAN in VASP.", "check_against_measurements": {"summary": "This method failed its check, against internal photoemission from one group on 12 channels and photoemission from seven groups on silicon. Between channels, a change in the insulator's conduction edge over the channel's valence edge was 0.68 eV off (root mean square), where 0.5 was allowed and predicting no change gives 0.70. A change of insulator was 0.69 eV off for electrons, against 0.64, and 0.87 for holes, against 0.92. Without silica, both were about twice as far off as predicting no change. Against internal photoemission, the conduction edges of insulators other than silica lay 0.5 eV too low on silicon, on average, and 0.5 eV too high on germanium. Barriers for holes were 0.7 eV too high on average, and Al₂O₃'s and HfO₂'s on silicon 0.9 to 2.3 eV too high. Nine of the alloy channels weren't compared, SiGe among them. The channel's gap, which the barrier for electrons subtracts, is unchecked, as are the density, the permittivity and the bonds.", "properties": {}}, "caveats": ["By our own rule, a cell is partly crystallised if its cations' strongest Bragg peak is over half a perfect crystal's. Glassy ones have 0.15 to 0.4 of it, and some lie between.", "The hybrid's gaps of these glasses can miss those of real films by about 2 eV either way. Silica's is 9.9 eV against a measured 8.9 (Afanas'ev and Stesmans, 2000)."], "quench_ps": 14.4, "partly_crystallised": false, "density_g_cm3": 5.057, "optical_permittivity_zz": 4.607, "gap_ev": {"r2scan": 3.862, "hse06": 4.823, "dielectric_dependent_pbe0": 5.303, "dielectric_dependent_pbe0_with_vibrations": 4.845}, "cations": {"Nb": {"anions_around": 5.9, "median_bond_angstrom": 1.978}, "Zr": {"anions_around": 6.696, "median_bond_angstrom": 2.128}}, "largest_force_left_ev_angstrom": 0.047, "structure_from_learned_potential": {"lattice_angstrom": [[11.086, 0.0, 0.0], [0.0, 11.086, 0.0], [0.0, 0.0, 11.086]], "sites_fractional": [["Nb", 0.0599, 0.6463, 0.5333], ["Nb", 0.358, 0.4746, 0.2803], ["O", 0.408, 0.2015, 0.7956], ["O", 0.6501, 0.28, 0.2779], ["O", 0.2853, 0.4777, 0.9862], ["O", 0.566, 0.7585, 0.4072], ["O", 0.0899, 0.0245, 0.3036], ["Zr", 0.0442, 0.6264, 0.2144], ["O", 0.8385, 0.3835, 0.8299], ["O", 0.6902, 0.8639, 0.5531], ["Nb", 0.2061, 0.0674, 0.1733], ["O", 0.4652, 0.7483, 0.1131], ["O", 0.0527, 0.4158, 0.8953], ["Zr", 0.8818, 0.4602, 0.9959], ["Nb", 0.9579, 0.7134, 0.7946], ["Zr", 0.1906, 0.84, 0.9755], ["O", 0.1245, 0.7055, 0.0726], ["O", 0.6257, 0.106, 0.8264], ["O", 0.3428, 0.7443, 0.9036], ["O", 0.3736, 0.102, 0.104], ["O", 0.1413, 0.6442, 0.8289], ["Nb", 0.1628, 0.3608, 0.0208], ["Zr", 0.4663, 0.0967, 0.9314], ["O", 0.2118, 0.303, 0.4134], ["Zr", 0.2281, 0.1285, 0.7645], ["O", 0.6656, 0.6589, 0.05], ["O", 0.8415, 0.0346, 0.7745], ["Zr", 0.5012, 0.176, 0.273], ["O", 0.5179, 0.9964, 0.6485], ["O", 0.5184, 0.9254, 0.9741], ["O", 0.8282, 0.1797, 0.9542], ["O", 0.0406, 0.8601, 0.8646], ["O", 0.3812, 0.6657, 0.3087], ["O", 0.9024, 0.2475, 0.662], ["Zr", 0.1841, 0.1195, 0.4595], ["O", 0.316, 0.1808, 0.5861], ["Zr", 0.5355, 0.7299, 0.936], ["Zr", 0.2785, 0.3692, 0.5739], ["O", 0.3868, 0.3138, 0.2483], ["O", 0.052, 0.7855, 0.6353], ["O", 0.1942, 0.4859, 0.2225], ["O", 0.0154, 0.414, 0.1133], ["Zr", 0.9378, 0.0242, 0.9523], ["Zr", 0.9148, 0.9629, 0.3051], ["O", 0.233, 0.6733, 0.5647], ["O", 0.7669, 0.3734, 0.1011], ["O", 0.3483, 0.4966, 0.446], ["Zr", 0.9902, 0.9625, 0.668], ["O", 0.3033, 0.0879, 0.3213], ["O", 0.7819, 0.3613, 0.4664], ["O", 0.9644, 0.4882, 0.3371], ["O", 0.4689, 0.362, 0.5878], ["O", 0.2098, 0.2349, 0.9335], ["Zr", 0.5427, 0.4932, 0.6921], ["O", 0.5116, 0.5051, 0.2086], ["Zr", 0.7787, 0.4255, 0.3004], ["Zr", 0.4511, 0.9233, 0.1424], ["O", 0.0536, 0.0843, 0.8126], ["O", 0.5238, 0.1357, 0.4555], ["O", 0.6232, 0.7968, 0.8018], ["Zr", 0.5688, 0.671, 0.2425], ["O", 0.8822, 0.6368, 0.9243], ["O", 0.1516, 0.2361, 0.1618], ["Zr", 0.5355, 0.9438, 0.4712], ["O", 0.4931, 0.5692, 0.8531], ["O", 0.9275, 0.9967, 0.502], ["O", 0.1023, 0.0029, 0.0442], ["O", 0.1558, 0.0237, 0.6151], ["O", 0.8281, 0.8757, 0.983], ["Nb", 0.7155, 0.6875, 0.5069], ["Zr", 0.763, 0.1869, 0.1461], ["Zr", 0.523, 0.1884, 0.6413], ["O", 0.0199, 0.212, 0.4485], ["O", 0.0971, 0.6908, 0.3751], ["O", 0.8893, 0.2688, 0.2739], ["O", 0.8911, 0.0493, 0.1395], ["O", 0.7029, 0.8169, 0.2118], ["O", 0.3051, 0.0032, 0.8796], ["O", 0.6992, 0.5742, 0.6277], ["O", 0.1017, 0.4758, 0.5619], ["O", 0.5937, 0.1326, 0.0997], ["O", 0.8483, 0.8169, 0.7255], ["Zr", 0.8346, 0.1917, 0.4731], ["Nb", 0.7709, 0.2227, 0.7821], ["Nb", 0.3745, 0.6982, 0.4805], ["Zr", 0.0019, 0.3937, 0.7118], ["O", 0.6321, 0.3251, 0.7432], ["O", 0.1569, 0.3005, 0.7028], ["O", 0.5273, 0.9829, 0.2885], ["O", 0.4851, 0.6423, 0.5935], ["O", 0.9397, 0.7999, 0.2164], ["O", 0.7746, 0.0732, 0.3372], ["Zr", 0.6835, 0.9414, 0.725], ["Nb", 0.8065, 0.7552, 0.0974], ["O", 0.3278, 0.4934, 0.7153], ["O", 0.7106, 0.1435, 0.6147], ["Nb", 0.2934, 0.5836, 0.8522], ["O", 0.7005, 0.5852, 0.3595], ["Zr", 0.0586, 0.3389, 0.3061], ["O", 0.3713, 0.8681, 0.4826], ["O", 0.9531, 0.5779, 0.6876], ["O", 0.8713, 0.5913, 0.1473], ["O", 0.2707, 0.8985, 0.1406], ["O", 0.8785, 0.6969, 0.4859]]}, "structure_after_r2scan": {"lattice_angstrom": [[11.14, 0.111, 0.102], [0.111, 11.066, 0.033], [0.102, 0.033, 11.092]], "sites_fractional": [["Nb", 0.0523, 0.6483, 0.5374], ["Nb", 0.3521, 0.4757, 0.2807], ["O", 0.3977, 0.2032, 0.7837], ["O", 0.6527, 0.2824, 0.2786], ["O", 0.28, 0.4691, 0.9878], ["O", 0.5632, 0.7598, 0.4116], ["O", 0.1047, 0.0186, 0.2988], ["Zr", 0.0419, 0.6338, 0.2215], ["O", 0.8353, 0.3816, 0.8334], ["O", 0.6829, 0.8576, 0.567], ["Nb", 0.2277, 0.062, 0.1699], ["O", 0.4736, 0.7599, 0.108], ["O", 0.05, 0.4142, 0.8911], ["Zr", 0.8819, 0.4612, 0.9961], ["Nb", 0.9631, 0.7194, 0.8031], ["Zr", 0.2009, 0.8441, 0.9795], ["O", 0.1297, 0.7203, 0.0873], ["O", 0.6209, 0.1161, 0.8265], ["O", 0.3454, 0.7378, 0.9042], ["O", 0.3961, 0.109, 0.0886], ["O", 0.1426, 0.6451, 0.835], ["Nb", 0.16, 0.35, 0.0135], ["Zr", 0.4477, 0.0858, 0.9093], ["O", 0.2073, 0.3086, 0.4107], ["Zr", 0.2194, 0.1281, 0.7501], ["O", 0.6694, 0.6506, 0.0469], ["O", 0.8341, 0.035, 0.778], ["Zr", 0.5102, 0.174, 0.284], ["O", 0.5172, 0.9976, 0.6633], ["O", 0.5369, 0.9237, 0.9444], ["O", 0.8273, 0.1771, 0.956], ["O", 0.045, 0.8611, 0.8743], ["O", 0.3766, 0.6713, 0.3127], ["O", 0.9009, 0.2473, 0.662], ["Zr", 0.1841, 0.121, 0.453], ["O", 0.311, 0.1807, 0.5768], ["Zr", 0.5358, 0.7185, 0.9326], ["Zr", 0.2755, 0.3696, 0.5698], ["O", 0.3961, 0.3166, 0.2609], ["O", 0.0481, 0.7882, 0.6389], ["O", 0.1882, 0.4929, 0.2286], ["O", 0.0148, 0.4018, 0.109], ["Zr", 0.944, 0.0229, 0.955], ["Zr", 0.9273, 0.9669, 0.3052], ["O", 0.2242, 0.6721, 0.5627], ["O", 0.769, 0.3763, 0.1039], ["O", 0.3466, 0.499, 0.447], ["Zr", 0.9827, 0.9658, 0.6661], ["O", 0.3098, 0.099, 0.3159], ["O", 0.7794, 0.3637, 0.4646], ["O", 0.9633, 0.4883, 0.3344], ["O", 0.4666, 0.3605, 0.5851], ["O", 0.2046, 0.2246, 0.9229], ["Zr", 0.5373, 0.4891, 0.6903], ["O", 0.4983, 0.5126, 0.1979], ["Zr", 0.78, 0.4287, 0.2988], ["Zr", 0.5086, 0.9362, 0.1327], ["O", 0.0485, 0.0833, 0.8078], ["O", 0.5316, 0.1332, 0.4625], ["O", 0.6321, 0.7684, 0.7959], ["Zr", 0.5565, 0.6734, 0.2435], ["O", 0.8842, 0.6417, 0.9305], ["O", 0.165, 0.2369, 0.1578], ["Zr", 0.5306, 0.9398, 0.484], ["O", 0.4876, 0.5581, 0.8555], ["O", 0.9262, 0.9956, 0.5004], ["O", 0.113, 0.0051, 0.046], ["O", 0.1488, 0.0251, 0.6074], ["O", 0.8283, 0.8777, 0.9862], ["Nb", 0.7102, 0.6864, 0.507], ["Zr", 0.7719, 0.1865, 0.1512], ["Zr", 0.5282, 0.1909, 0.6421], ["O", 0.0195, 0.2086, 0.4418], ["O", 0.0853, 0.7019, 0.3791], ["O", 0.8911, 0.2699, 0.2736], ["O", 0.9047, 0.0522, 0.1401], ["O", 0.676, 0.8302, 0.189], ["O", 0.2994, 0.9959, 0.863], ["O", 0.6919, 0.5664, 0.6195], ["O", 0.0954, 0.478, 0.5604], ["O", 0.6168, 0.0986, 0.133], ["O", 0.8508, 0.8229, 0.736], ["Zr", 0.8345, 0.1934, 0.4731], ["Nb", 0.7687, 0.2216, 0.7839], ["Nb", 0.3684, 0.6999, 0.4856], ["Zr", 0.9962, 0.3952, 0.7112], ["O", 0.6313, 0.3287, 0.7416], ["O", 0.1507, 0.2996, 0.6969], ["O", 0.5062, 0.9779, 0.3037], ["O", 0.4753, 0.6418, 0.5982], ["O", 0.9185, 0.8021, 0.2236], ["O", 0.7824, 0.0745, 0.337], ["Zr", 0.6761, 0.9328, 0.7461], ["Nb", 0.7993, 0.7539, 0.0949], ["O", 0.3215, 0.489, 0.7163], ["O", 0.7127, 0.1469, 0.6153], ["Nb", 0.2929, 0.5777, 0.8549], ["O", 0.6991, 0.5918, 0.3507], ["Zr", 0.0598, 0.3388, 0.2989], ["O", 0.3672, 0.8696, 0.5007], ["O", 0.9528, 0.5827, 0.696], ["O", 0.876, 0.5941, 0.1471], ["O", 0.3048, 0.9125, 0.1253], ["O", 0.873, 0.6949, 0.4922]]}, "run_times": ["r²SCAN and HSE06 on the channel's crystal in our DFT code (8 atoms): 227 s on 16 vCPUs (AMD EPYC).", "melt, quench and vibrations of the glass with PET-MAD, 6 runs (104 atoms): 1,535 to 2,185 s each on 4 vCPUs (AMD EPYC).", "r²SCAN relaxation of the glass in our DFT code, 6 runs (104 atoms): 171 to 678 s each on 16 vCPUs (AMD EPYC, Intel Xeon).", "levels of the glass in our DFT code, once with HSE06 and twice with dielectric-dependent PBE0, 6 runs (104 atoms): 225 to 460 s each on 16 vCPUs (AMD EPYC, Intel Xeon).", "melt and quench of the insulator on the channel with PET-MAD, 10 runs (230 atoms): 650 to 1,394 s each on 16 vCPUs (AMD EPYC, Intel Xeon).", "r²SCAN relaxation of the stack in our DFT code, 10 runs (230 atoms): 234 to 613 s each on 16 vCPUs (AMD EPYC, Intel Xeon)."]}